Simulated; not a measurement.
{"formula": "CsGeCl3", "space_group": "R3m", "property": "surface energy and band edges", "of": {"face": "(1 0 -1 4)", "terminations": ["Cs, with Cl at 0.19 Å beneath it as cut", "Ge, with 2 Cl at 0.87 Å beneath it as cut"]}, "method": {"name": "r²SCAN+rVV10 on a slab", "program": "dft"}, "notes": ["The slab's two sides differ, so its energy and stress are their means, and any pair of numbers is in the order of the terminations.", "The slab is bare and stoichiometric. A learned potential (PET-OMat) chose its cut.", "The remaining notes are on the crystal's structure and ground state.", "The gap of a halide in r²SCAN+rVV10 is typically 25 to 35% too narrow, by our tests."], "caution": "Some of these results are doubtful; see the notes after them.", "values": {"mean_surface_energy_J_per_m2": null, "ionisation_energy_eV": null, "electron_affinity_eV": null}, "structure": {"cell": {"a": 7.573, "c": 9.294}, "sites": [["Cs", "3a", 0, 0, 0], ["Ge", "3a", 0, 0, 0.4859], ["Cl", "9b", 0.1534, 0.8466, 0.3485]], "relaxed_in": "r²SCAN+rVV10", "starting_structure": "a calculated one from the Materials Project", "slab": {"atoms": 45, "thickness_A": 19.7, "surface_cell": {"a": 7.57, "b": 9.28, "gamma": 90.0}}}, "ground_state": {"method": "r²SCAN+rVV10", "program": "dft", "energy_above_hull_meV_per_atom": 0, "magnetic_order": "none"}, "notes_on_the_results": {"notes": ["Those differ slightly, which adds to the error of any difference between the runs, and can by itself fail a check.", "As cut, the slab has an electric field inside, from a polar cut or from charge that passes between its sides, and it wasn't relaxed. Another termination of this face needn't have one. Such a field tilts a slab's levels, and makes its energy depend on its thickness. So its figures are unreliable, and none is given as a value.", "The cut breaks 14.2 Cs–Cl (3.78 to 3.81 Å) bonds per nm², besides 5.7 Ge–Cl (2.98 Å) contacts, for the two new faces together."], "on_the_method": {"known_error": "None applies, since it gives no value."}}, "run_times": {"this_property": ["The learned potential PET-OMat, first guess at the structure, which DFT may not use (5 atoms): 9 s on 4 vCPUs (Intel Xeon).", "The learned potential PET-OMat, screening and relaxations of candidate slabs, 5 runs (at most 128 atoms): from 49 s (1 face) to 3.5 min (12 faces) on 16 vCPUs (AMD EPYC), summing to 8.5 min.", "r²SCAN+rVV10 relaxation in a fixed cell, 4 runs (cell with vacuum): from 27 s (20 atoms, 9 k-points, 6 steps) to 58 s (45 atoms, 6 k-points, 6 steps) on 16 vCPUs, summing to 2.8 min.", "r²SCAN+rVV10 single point, 9 runs: from 7 s (5 atoms, 80 k-points) to 68 s (5 atoms, 1,344 k-points) on 4 vCPUs (Intel Xeon), summing to 4.2 min.", "r²SCAN+rVV10 single point, 10 runs: from 10 s (20 atoms, 16 k-points, cell with vacuum) to 41 s (45 atoms, 9 k-points, cell with vacuum) on 16 vCPUs (Intel Xeon), summing to 4.3 min.", "r²SCAN+rVV10 single point with band energies, 2 runs (cell with vacuum): 75 s (30 atoms, 12 k-points, bands at 29 k-points) and 82 s (45 atoms, 9 k-points, bands at 14 k-points) on 16 vCPUs (Intel Xeon).", "r²SCAN+rVV10 single point with band energies (5 atoms, 54 k-points, bands at 1 k-point): 7 s on 4 vCPUs (Intel Xeon).", "HSE06 single point, 3 runs: from 5 s (5 atoms, 54 k-points) to 47 s (30 atoms, 4 k-points, cell with vacuum) on 16 vCPUs (Intel Xeon), summing to 80 s.", "r²SCAN+rVV10 single point, 2 runs (20 atoms, cell with vacuum): 59 s (16 k-points) and 2.3 min (121 k-points) on 16 vCPUs (Intel Xeon).", "Together these used 6.4 vCPU-hours.", "These runs were for 7 cuts of its faces together."]}}